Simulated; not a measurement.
{"title": "Dissociative adsorption, on bare Cu(111): SiH₃(NiPr₂) dissociates at its bond to NiPr₂", "sort": "dissociative adsorption", "process": "Steps of this sort occur in chemical vapour and atomic layer deposition. These molecules and this surface are one of many combinations that were calculated for comparison, and need not be a working process.", "equation": "SiH₃(NiPr₂) → SiH₃* + NiPr₂*", "notation": "A star marks what is bound to the surface. NiPr₂ is diisopropylamido.", "surface": "bare Cu(111)", "molecules": ["SiH₃(NiPr₂), (diisopropylamino)silane (DIPAS)"], "series": [{"series": "on several surfaces: SiH₃(NiPr₂) dissociates at its bond to NiPr₂", "what_changes": "the surface", "here": "bare Cu(111)"}, {"series": "on bare Cu(111): SiH₃L dissociates at its bond to L", "what_changes": "the ligand L", "here": "NiPr₂"}], "method": {"slab": "The slab was cut from the bulk crystal, with 4 atomic layers. The lowest 2 are held at the bulk's places. The cell has r²SCAN+rVV10's own lattice constants. For this record DFT relaxed all but the 32 held atoms of the slab's 64 (Cu₆₄), in a periodic cell of 10.07 by 10.07 Å at 120° (0.88 nm²) that is 25 Å high.", "dft": "Plane-wave PAW DFT in our DFT code, with a cutoff of 510 eV (around which the plane waves fade out), a 4×4 mesh of k-points shifted from Γ by 0.5 and 0.5 of a step, Gaussian smearing of 0.2 eV and a dipole correction. Each gas is one molecule in a box, at the same cutoff. Structures were converged on r²SCAN+rVV10's own forces, to 0.03 eV/Å unless a doubt says otherwise, by our optimiser, in which a learned potential only chooses the next point. Each energy is then a single point with a search for lower electronic states, magnetic ones included. The values in rev-vdW-DF2 and RPBE are such single points on r²SCAN+rVV10's structures, and not those methods' own minima or saddles. RPBE has no dispersion term, so can put a state that dispersion binds, as it does a large adsorbed molecule, far too high.", "search": "Paths were searched with the potential PET-MAD (PET-MAD-S 1.6, learned from r²SCAN without spin), with D3(BJ) added. From 3 choices of reacting atoms it relaxed 198 poses with the bonds half made, tried to climb from 22 of them to saddles, and drove the bonds from 20 other starts, and found 38 paths, repeats included. The choices were of these sorts: over one Cu atom; with the molecule's Si brought to a Cu atom bonded to nine Cu, and its N to a Cu atom bonded to nine Cu; with only the ligand brought to a Cu atom bonded to nine Cu. A second learned potential made 144 further searches for saddles and relaxed 200 poses of the adsorbed gas. 7 of the lowest paths were then tried in DFT. The record gives one that runs downhill from the gas if there is one, and otherwise the lowest, preferring those without side reactions. Each saddle has a negative curvature in DFT, and was followed down on both sides. A lower path, or another reaction altogether, may exist. Any barrier between the gas and the path's start wasn't searched for in DFT.", "zero_point_terms": "They are harmonic, from the vibrations of 10 atoms at and around the reacting bonds, with all the others held. Each is for r²SCAN+rVV10's own states, and needn't suit a method whose value is between others. None is given for a value whose free molecule isn't wholly among those atoms.", "warnings": "The optimiser's points go through the program's interface for dynamics, which can warn of a trajectory's energy whenever the search jumps to an unrelated structure. A real change of electronic state at a given structure shows against its single point, and is then listed as a doubt."}, "known_errors": ["This sort of step missed our check against measurements. Against 10 barriers from the gas to the dissociation of H₂, CH₄ and NH₃ on elemental metals, derived from experiments, r²SCAN+rVV10 was off by 0.34 eV on average (55% of their mean size), and too low in 9. Of 24 differences over 0.3 eV between those cases, r²SCAN+rVV10 had the right sign in 24, and was off by 0.26 eV (35%) on average. Most of the references are for a rigid face, where ours relaxes. That of H₂ on Ru is on the way in from the gas, where ours is a later saddle. No precursor was checked.", "In 97 random steps of this kind, searched with one potential, a second search with twice the tries found a path more than 0.1 eV lower, or one with no barrier, in 16, where barriers averaged 0.9 eV. Three slower ones hadn't ended, and neither search can find a mechanism that wasn't among its routes.", "On our structures, mostly of non-metals, VASP's single points repeated 133 of r²SCAN+rVV10's barriers to 0.008 eV on average (1% of their mean size), and 159 reaction energies to 0.012 eV (1%). A finer k-mesh moved such values by under 0.01 eV on average (under 1%), and by 0.17 eV at most.", "Energies are electronic ones, extrapolated to no smearing, with no zero-point, thermal or entropy terms and no spin–orbit coupling. They hold for this slab and coverage, and the slab's size wasn't varied for this case."], "reacting_bonds": {"site_and_mechanism": "with only the ligand brought to a Cu atom bonded to nine Cu", "bonds_to_break": ["Si65–N72"], "pairs_that_the_search_drew_together": ["N72–Cu60"]}, "outcome": "One saddle was found on the path.", "values": [{"quantity": "barrier", "definition": "The energy of the saddle less that of the path's start.", "eV": {"r²SCAN+rVV10": 1.25, "rev-vdW-DF2": 1.21, "RPBE": 1.31}, "agreement": "The slab's 2 methods with dispersion span 0.04 eV, or 3% of r²SCAN+rVV10's value.", "zero_point_term_to_add_eV": {"r²SCAN+rVV10": -0.06}}, {"quantity": "saddle's energy from the gas", "definition": "The energy of the saddle less that of the reactants apart. It's negative where the saddle lies below the gas's level.", "eV": {"r²SCAN+rVV10": 0.04, "rev-vdW-DF2": 0.53, "RPBE": 2.36}, "agreement": "The slab's 2 methods with dispersion agree on the sign, and span 0.49 eV. RPBE, without dispersion, has the same sign as r²SCAN+rVV10."}, {"quantity": "reverse barrier", "definition": "The energy of the saddle less that of the path's end.", "eV": {"r²SCAN+rVV10": 0.74, "rev-vdW-DF2": 0.61, "RPBE": 0.48}, "agreement": "The slab's 2 methods with dispersion span 0.13 eV, or 18% of r²SCAN+rVV10's value.", "zero_point_term_to_add_eV": {"r²SCAN+rVV10": 0.02}}, {"quantity": "largest rise", "definition": "Each method's own largest rise from one state to a later one, between the reactants and the products, among the states that it calculated. In r²SCAN+rVV10 it's from the path's start to the saddle.", "eV": {"r²SCAN+rVV10": 1.25, "rev-vdW-DF2": 1.21, "RPBE": 2.36}, "agreement": "The slab's 2 methods with dispersion span 0.04 eV, or 3% of r²SCAN+rVV10's value.", "zero_point_term_to_add_eV": {"r²SCAN+rVV10": -0.06}}, {"quantity": "adsorption energy", "definition": "The energy of the path's start less that of the reactants apart. It's negative where the gas binds, before it reacts. Only places near the reacting sites were searched.", "eV": {"r²SCAN+rVV10": -1.21, "rev-vdW-DF2": -0.69, "RPBE": 1.05}, "agreement": "The slab's 2 methods with dispersion agree on the sign, and span 0.52 eV, or 43% of r²SCAN+rVV10's value. RPBE, without dispersion, has the opposite sign to r²SCAN+rVV10."}, {"quantity": "reaction energy", "definition": "The energy of the path's end less that of the reactants apart. It's negative where the step releases energy. The product is the minimum in which this path ends, and may not be the lowest.", "eV": {"r²SCAN+rVV10": -0.69, "rev-vdW-DF2": -0.08, "RPBE": 1.88}, "agreement": "The slab's 2 methods with dispersion agree on the sign, and span 0.61 eV, or 88% of r²SCAN+rVV10's value. RPBE, without dispersion, has the opposite sign to r²SCAN+rVV10."}, {"quantity": "reaction energy to the lowest product found", "definition": "The same equation's energy, to the lowest product of a separate search over sites and conformers, which a learned potential proposed and DFT relaxed. No path to that product was calculated. This case's series take this value. Its route or site, before it relaxed: with the molecule's Si brought to a Cu atom bonded to nine Cu, and its N to a Cu atom bonded to nine Cu. In it Si65 is bonded to H66, H67, H68, Cu60, Cu57 and Cu56; N72 is bonded to C70, C73, Cu59 and Cu58.", "eV": {"r²SCAN+rVV10": -0.8, "rev-vdW-DF2": -0.25, "RPBE": 1.67}, "agreement": "The slab's 2 methods with dispersion agree on the sign, and span 0.55 eV, or 69% of r²SCAN+rVV10's value. RPBE, without dispersion, has the opposite sign to r²SCAN+rVV10."}], "rate_constants": {"about": "log₁₀ of rates in s⁻¹ over one saddle at one site, by harmonic transition-state theory. Each takes its method's energies, and r²SCAN+rVV10's quantum vibrations of the atoms that the zero-point terms cover, with those under 50 cm⁻¹ raised to that. The spread is that of the methods with dispersion. It isn't the whole error, since tunnelling, other paths, anharmonic motion and the other atoms' entropy are left out. None is given where a barrier is too low for the theory, or from a molecule that the method binds by under 3kT. They haven't been checked against measurements, and aren't rates of growth or etching.", "tables": [{"of": "From the path's start over the saddle. The molecule can desorb instead, so this doesn't rank gases by how readily they react.", "rates": [{"celsius": 100, "log10_per_second": {"r²SCAN+rVV10": -3.4, "rev-vdW-DF2": -2.8, "RPBE": null}, "spread_in_decades": 0.6}, {"celsius": 200, "log10_per_second": {"r²SCAN+rVV10": 0.1, "rev-vdW-DF2": 0.5, "RPBE": null}, "spread_in_decades": 0.4}, {"celsius": 300, "log10_per_second": {"r²SCAN+rVV10": 2.4, "rev-vdW-DF2": 2.8, "RPBE": null}, "spread_in_decades": 0.4}, {"celsius": 400, "log10_per_second": {"r²SCAN+rVV10": 4.0, "rev-vdW-DF2": 4.3, "RPBE": null}, "spread_in_decades": 0.3}]}, {"of": "Backwards from the path's end over the saddle.", "rates": [{"celsius": 100, "log10_per_second": {"r²SCAN+rVV10": 2.1, "rev-vdW-DF2": 3.9, "RPBE": 5.5}, "spread_in_decades": 1.8}, {"celsius": 200, "log10_per_second": {"r²SCAN+rVV10": 4.3, "rev-vdW-DF2": 5.6, "RPBE": 7.0}, "spread_in_decades": 1.3}, {"celsius": 300, "log10_per_second": {"r²SCAN+rVV10": 5.7, "rev-vdW-DF2": 6.8, "RPBE": 7.9}, "spread_in_decades": 1.1}, {"celsius": 400, "log10_per_second": {"r²SCAN+rVV10": 6.6, "rev-vdW-DF2": 7.6, "RPBE": 8.5}, "spread_in_decades": 1.0}]}]}, "states": {"about": "All of these are r²SCAN+rVV10's, unless a key names another method. An atom's number is its place in the cell, and a bonded neighbour is any atom within about 1.3 times the sum of the covalent radii, which at a saddle can be a mere contact. Energies count from the surface before the step, with any arriving gas far away. An imaginary wavenumber is from DFT's curvature along a direction that the optimiser's model gave, so its size is a lower limit. Stiff vibrations are the harmonic ones above 1300 cm⁻¹, of the atoms around the reacting bonds alone. Where a molecule has no bound empty level, its LUMO is a state of its box. A d band's centre is taken from 10 eV below the Fermi level to 5 eV above. The dipole is the whole cell's, and is positive where its positive end is on top.", "in_order": [{"state": "the surface before the step", "is": "a minimum", "bonded_neighbours_Å": {"Cu60": "9 Cu at 2.50 to 2.52"}, "bader_charges_e": {"Cu60": -0.03}, "work_function_eV": 4.93, "d_band_centres_from_the_fermi_level_eV": {"Cu60": -2.64}, "dipole_e_Å": 0.0}, {"state": "the arriving gas", "is": "a molecule of SiC₆H₁₇N", "lengths_Å": {"Si65–N72": 1.72}, "stiff_vibrations_per_cm": [1373, 1407, 2146, 2210, 2216, 3000, 3028], "bonded_neighbours_Å": {"Si65": "H67 1.48, H68 1.48, H66 1.49, N72 1.72", "N72": "C70 1.47, C73 1.47, Si65 1.72"}, "bader_charges_e": {"Si65": 2.9, "N72": -1.54}, "homo_lumo_gap_eV": {"r²SCAN+rVV10": 4.97}}, {"state": "the path's start", "is": "a minimum", "energy_eV": -1.21, "lengths_Å": {"Si65–N72": 1.79, "N72–Cu60": 2.37}, "stiff_vibrations_per_cm": [1384, 1405, 1417, 1460, 2151, 2915, 2918], "bonded_neighbours_Å": {"Cu60": "9 Cu at 2.49 to 2.61, Si65 2.73", "Si65": "H66 1.49, H67 1.66, H68 1.66, N72 1.79, Cu55 2.33, Cu56 2.33, Cu60 2.73", "N72": "C70 1.50, C73 1.50, Si65 1.79"}, "bader_charges_e": {"Cu60": 0.12, "Si65": 2.43, "N72": -1.44, "sum over the atoms from the gas": -0.09}, "work_function_eV": 3.68, "dipole_e_Å": 0.61, "other_bonds_since_the_reactants": "Cu55–Si65, Cu55–H67, Cu56–Si65, Cu56–H68 and Cu60–Si65 formed"}, {"state": "the saddle", "is": "a saddle", "energy_eV": 0.04, "lengths_Å": {"Si65–N72": 2.82, "N72–Cu60": 1.98}, "imaginary_wavenumber_per_cm": 161, "stiff_vibrations_per_cm": [1364, 1380, 1599, 1644, 2193, 2800, 2804], "bonded_neighbours_Å": {"Cu60": "N72 1.98, 9 Cu at 2.50 to 2.66", "Si65": "H66 1.48, H67 1.59, H68 1.59, Cu55 2.32, Cu56 2.32, Cu51 2.36", "N72": "C70 1.47, C73 1.47, Cu60 1.98"}, "bader_charges_e": {"Cu60": 0.23, "Si65": 1.94, "N72": -1.04, "sum over the atoms from the gas": -0.32}, "work_function_eV": 4.01, "dipole_e_Å": 0.46, "other_bonds_since_the_reactants": "Cu51–Si65, Cu55–Si65, Cu55–H67, Cu56–Si65 and Cu56–H68 formed"}, {"state": "the path's end", "is": "a minimum", "energy_eV": -0.69, "lengths_Å": {"Si65–N72": 4.43, "N72–Cu60": 2.07}, "stiff_vibrations_per_cm": [1359, 1383, 1747, 1768, 2166, 2672, 2741], "bonded_neighbours_Å": {"Cu60": "N72 2.07, 9 Cu at 2.47 to 2.62", "Si65": "H66 1.49, H67 1.56, H68 1.57, Cu51 2.25, Cu56 2.40, Cu55 2.40", "N72": "C73 1.48, C70 1.49, Cu61 2.03, Cu60 2.07"}, "bader_charges_e": {"Cu60": 0.2, "Si65": 1.87, "N72": -1.07, "sum over the atoms from the gas": -0.51}, "work_function_eV": 3.92, "dipole_e_Å": 0.51, "other_bonds_since_the_reactants": "Cu51–Si65, Cu55–Si65, Cu55–H67, Cu56–Si65, Cu56–H68 and Cu61–N72 formed"}]}, "structures": {"about": "Positions in Å of the reacting groups and the atoms that hold them, with the vacuum along +z. The slab is periodic in its plane, so two bonded atoms may be printed a cell apart. The minima and saddles are r²SCAN+rVV10's.", "the path's start": "Cu51 2.47 1.44 12.12; Cu55 5.02 1.42 12.18; Cu56 3.73 3.66 12.19; Cu60 6.33 3.67 12.29; Cu61 7.55 5.84 12.11; Si65 4.57 2.65 14.11; H66 3.69 2.14 15.20; H67 5.27 1.18 13.77; H68 3.64 3.98 13.78; C69 6.97 5.78 15.35; C70 5.77 4.85 15.23; C71 5.00 4.82 16.56; N72 6.04 3.50 14.64; C73 7.08 2.60 15.23; C74 8.48 3.17 15.34; C75 6.67 1.95 16.56; H76 7.58 5.58 16.23; H77 7.61 5.74 14.46; H78 6.60 6.81 15.42; H79 5.10 5.32 14.49; H80 5.64 4.50 17.38; H81 4.14 4.16 16.51; H82 4.65 5.82 16.78; H83 7.15 1.78 14.50; H84 8.61 3.80 16.22; H85 8.76 3.75 14.46; H86 9.19 2.34 15.41; H87 6.71 2.66 17.38; H88 5.67 1.52 16.51; H89 7.37 1.14 16.79", "the saddle": "Cu51 2.49 1.45 12.16; Cu55 5.06 1.38 12.17; Cu56 3.72 3.71 12.17; Cu60 6.34 3.67 12.39; Cu61 7.55 5.84 12.11; Si65 3.82 2.21 13.94; H66 3.27 1.89 15.28; H67 5.13 1.31 13.88; H68 3.70 3.79 13.88; C69 7.01 5.87 15.22; C70 5.88 4.86 15.02; C71 5.09 4.74 16.34; N72 6.23 3.61 14.36; C73 7.15 2.67 15.02; C74 8.59 3.15 15.22; C75 6.65 2.04 16.33; H76 7.63 5.63 16.09; H77 7.68 5.92 14.35; H78 6.60 6.87 15.37; H79 5.18 5.34 14.31; H80 5.74 4.50 17.18; H81 4.31 3.98 16.27; H82 4.62 5.70 16.55; H83 7.21 1.82 14.30; H84 8.69 3.79 16.09; H85 8.96 3.70 14.35; H86 9.25 2.28 15.36; H87 6.76 2.72 17.18; H88 5.60 1.74 16.26; H89 7.25 1.15 16.55", "the path's end": "Cu51 2.47 1.42 12.10; Cu55 5.07 1.42 12.24; Cu56 3.74 3.69 12.21; Cu60 6.35 3.68 12.33; Cu61 7.57 5.82 12.27; Si65 3.54 2.08 13.97; H66 3.01 1.81 15.34; H67 5.02 1.58 14.07; H68 3.78 3.63 13.99; C69 6.42 6.93 15.19; C70 6.04 5.51 14.76; C71 5.51 4.74 15.97; N72 7.04 4.79 13.94; C73 8.18 4.18 14.67; C74 8.97 5.12 15.56; C75 7.89 2.85 15.38; H76 7.06 6.95 16.06; H77 6.93 7.46 14.38; H78 5.51 7.49 15.43; H79 5.16 5.63 14.08; H80 6.23 4.75 16.79; H81 5.26 3.71 15.73; H82 4.60 5.24 16.33; H83 8.91 3.89 13.88; H84 8.44 5.37 16.48; H85 9.21 6.05 15.03; H86 9.91 4.64 15.85; H87 7.44 2.99 16.37; H88 7.23 2.22 14.78; H89 8.83 2.31 15.52"}, "run_times": ["search for the step's paths with the learned potential PET-MAD and D3(BJ) (89 atoms): 2,641 s on 16 vCPUs (Intel Xeon).", "first guesses at the step's saddles with the learned potential PET-MAD and D3(BJ) (89 atoms): 561 s on 16 vCPUs (Intel Xeon).", "searches for saddles and their ends with a learned potential, and not DFT, 3 runs (89 atoms): 5 to 323 s each on one shared H100.", "turning groups about their bonds, with no energies: 3 s on 4 vCPUs (AMD EPYC).", "relaxations with a learned potential, and not DFT, 2 runs (89 atoms): 24 to 68 s each on one shared H100.", "checks of the proposed structures with the learned potential PET-MAD and D3(BJ), 2 runs (89 atoms): 27 to 236 s each on 8 vCPUs (Intel Xeon).", "r²SCAN+rVV10 relaxation in our DFT code, with the learned potential PET-MAD choosing the steps, 9 runs (64 to 89 atoms): 72 to 1,030 s each on 16 vCPUs (AMD EPYC, Intel Xeon).", "r²SCAN+rVV10 single point in our DFT code, with a search for lower electronic states, 12 runs (64 to 89 atoms): 537 to 1,801 s each on 16 vCPUs (AMD EPYC, AMD EPYC 9755, Intel Xeon, Intel Xeon Platinum 8488C).", "r²SCAN+rVV10 relaxation of a molecule in our DFT code, with the learned potential PET-MAD choosing the steps (25 atoms): 37 s on 8 vCPUs (AMD EPYC).", "r²SCAN+rVV10 single point of a molecule in our DFT code, with a search for lower electronic states (25 atoms): 50 s on 8 vCPUs (AMD EPYC).", "r²SCAN+rVV10 search for saddles and their ends in our DFT code, with the learned potential PET-MAD choosing the steps (89 atoms): 6,718 s on 16 vCPUs (Intel Xeon).", "search for the lowest product with the learned potential PET-MAD and D3(BJ) (89 atoms): 600 s on 16 vCPUs (AMD EPYC).", "rev-vdW-DF2 single point in our DFT code, with a search for lower electronic states, 2 runs (64 to 89 atoms): 382 to 400 s each on 16 vCPUs (AMD EPYC).", "RPBE single point in our DFT code, with a search for lower electronic states, 2 runs (64 to 89 atoms): 287 to 643 s each on 16 vCPUs (AMD EPYC, Intel Xeon).", "rev-vdW-DF2 single point of a molecule in our DFT code, with a search for lower electronic states (25 atoms): 27 s on 8 vCPUs (AMD EPYC).", "RPBE single point of a molecule in our DFT code, with a search for lower electronic states (25 atoms): 16 s on 8 vCPUs (AMD EPYC).", "rev-vdW-DF2 single points on 3 structures in our DFT code, with a search for lower electronic states (89 atoms): 1,797 s on 16 vCPUs (AMD EPYC 9755).", "RPBE single points on 3 structures in our DFT code, with a search for lower electronic states (89 atoms): 2,887 s on 16 vCPUs (Intel Xeon).", "r²SCAN+rVV10 force constants by finite differences in our DFT code, 4 runs (64 to 89 atoms): 233 to 3,550 s each on 16 vCPUs (AMD EPYC, AMD EPYC 9755, Intel Xeon).", "r²SCAN+rVV10 force constants by finite differences in our DFT code (25 atoms): 372 s on 8 vCPUs (AMD EPYC)."]}